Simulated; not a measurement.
{"formula": "Ba2Zn2Sb2O", "space_group": "P6_3/mmc", "property": "Seebeck coefficient against doping and temperature", "of": {"carriers": "holes"}, "method": {"name": "Boltzmann equation at a constant relaxation time, on r²SCAN's bands with spin–orbit coupling and without rVV10", "program": "The DFT code and BoltzTraP2 26.3.1", "known_error": "In our tests on 18 doped crystals with gaps under 1 eV in r²SCAN, it missed 76 measured coefficients by 24 μV/K in the median, and nine in ten by under 100. Our checks add no k-points between the lines that a note describes, so a value can occasionally be off by several times what they show, above all where many bands cross near an edge, as in a supercell."}, "notes": ["Each mass is that of one parabolic band with as many holes and the same conductivity or Seebeck coefficient. Those are of the holes alone, and count the undoped crystal's own among them.", "The values without an axis are for grains of all orientations side by side.", "While one sign of carrier conducts, the coefficient depends on how the relaxation time changes with energy, and not on its length. The second set of values has scattering in proportion to the density of states, which in doped crystals missed measurements by more, nearly always falling short, and sometimes had the wrong sign.", "Doping only moves the Fermi level in the static crystal's bands, which is crude at 10²¹ per cm³. Phonon drag and polarons are left out, and whether the crystal can be so doped or so heated isn't calculated.", "The remaining notes are on the crystal's structure and ground state.", "The gap of an oxide of Zn, Cd, In or tetravalent Sn in r²SCAN+rVV10 is often half the real one.", "With spin–orbit coupling a gap in r²SCAN+rVV10 is usually too narrow, so it needn't be nearer the real one than the gap without."], "caution": "Some of these results are doubtful; see the notes after them.", "structure": {"cell": {"a": 4.578, "c": 20.086}, "sites": [["Ba", "2a", 0, 0, 0], ["Ba", "2b", 0, 0, 0.25], ["Zn", "4f", "1/3", "2/3", 0.1493], ["Sb", "4f", "1/3", "2/3", 0.6134], ["O", "2c", "1/3", "2/3", 0.25]], "relaxed_in": "r²SCAN+rVV10", "starting_structure": "a calculated one from the Open Quantum Materials Database"}, "values": {"net_doping_per_cm3": [1e+18, 1e+19, 1e+20, 1e+21], "seebeck_coefficient_microvolt_per_K": {"300 K": [289, 128, 68, null], "600 K": [419, 241, 120, null], "900 K": [143, 309, 163, null]}, "seebeck_coefficient_with_scattering_by_density_of_states_microvolt_per_K": {"300 K": [217, 53, 19, null], "600 K": [321, 138, 38, null], "900 K": [290, 203, 67, null]}, "seebeck_coefficient_by_axis_microvolt_per_K": {"a": {"300 K": [285, 124, 67, null], "600 K": [414, 236, 119, null], "900 K": [137, 306, 163, null]}, "c": {"300 K": [null, null, null, null], "600 K": [null, null, null, null], "900 K": [null, null, null, null]}}, "conductivity_over_relaxation_time_1e18_per_ohm_m_s": {"300 K": [0.14, 1.1, 6.5, null], "600 K": [0.094, 0.85, 6.2, null], "900 K": [0.15, 0.71, 5.8, null]}, "conductivity_over_relaxation_time_by_axis_1e18_per_ohm_m_s": {"a": {"300 K": [0.2, 1.5, 8.2, null], "600 K": [0.13, 1.1, 8.0, null], "900 K": [0.2, 0.93, 7.4, null]}, "c": {"300 K": [null, null, null, null], "600 K": [null, null, null, null], "900 K": [null, null, null, null]}}, "undoped_seebeck_coefficient_microvolt_per_K": {"300 K": 152, "600 K": -66, "900 K": -108}, "undoped_seebeck_coefficient_with_scattering_by_density_of_states_microvolt_per_K": {"300 K": 945, "600 K": 408, "900 K": 225}, "undoped_seebeck_coefficient_by_axis_microvolt_per_K": {"a": {"300 K": 186, "600 K": -61, "900 K": -115}, "c": {"300 K": null, "600 K": null, "900 K": null}}, "undoped_conductivity_over_relaxation_time_1e18_per_ohm_m_s": {"300 K": 6.7e-06, "600 K": 0.0093, "900 K": 0.14}, "undoped_conductivity_over_relaxation_time_by_axis_1e18_per_ohm_m_s": {"a": {"300 K": 9.2e-06, "600 K": 0.012, "900 K": 0.18}, "c": {"300 K": null, "600 K": null, "900 K": null}}, "undoped_carriers_of_each_sign_per_cm3": {"300 K": 27000000000000.0, "600 K": 5e+16, "900 K": 8.8e+17}, "fermi_level_below_the_valence_band_top_eV": {"300 K": [-0.02, 0.06, 0.21, null], "600 K": [-0.12, 0.01, 0.19, null], "900 K": [-0.22, -0.07, 0.15, null]}, "conductivity_mass_in_electron_masses": {"300 K": [0.2, 0.25, 0.44, null], "600 K": [0.3, 0.33, 0.45, null], "900 K": [0.39, 0.4, 0.49, null]}, "seebeck_mass_in_electron_masses": {"300 K": [0.2, 0.23, 0.5, null], "600 K": [0.29, 0.32, 0.48, null], "900 K": [0.38, 0.4, 0.49, null]}, "highest_power_factor_over_relaxation_time_1e10_W_per_m_K2_s": {"300 K": 3.0, "600 K": 9.1, "900 K": 16}, "doping_at_that_power_factor_per_cm3": {"300 K": 1e+20, "600 K": 1e+20, "900 K": 2e+20}, "seebeck_coefficient_at_that_power_factor_microvolt_per_K": {"300 K": 61, "600 K": 106, "900 K": 130}, "with_a_coefficient_of_at_least_100_microvolt_per_K": {"highest_power_factor_over_relaxation_time_1e10_W_per_m_K2_s": {"300 K": 1.8}, "doping_at_that_power_factor_per_cm3": {"300 K": 2e+19}, "seebeck_coefficient_at_that_power_factor_microvolt_per_K": {"300 K": 101}}, "gap_of_these_bands_eV": 0.65}, "ground_state": {"method": "r²SCAN+rVV10", "program": "dft", "energy_above_hull_meV_per_atom": 0, "magnetic_order": "none"}, "notes_on_the_results": {"notes": ["The undoped crystal's own electrons and holes change the coefficient by 10 μV/K or more up to 10¹⁹ per cm³ at 900 K, and the second set's often at heavier doping and lower temperature too. Those values hang on the gap, and on giving electrons and holes the same relaxation time. r²SCAN usually makes a gap too narrow. HSE06 gives these bands a gap of 0.85 eV.", "The bands have a gap of 0.65 eV, against a gap of 0.84 eV without spin–orbit coupling.", "The sums count the calculated bands' states within 1.2 eV of the band edges, with BoltzTraP2's limit on the Fermi function's argument (fd._FD_XMAX) set to 60. For the second set, our script finds the mean squared velocity at each energy in bins of 0.005 meV, on up to eight randomly shifted k-meshes.", "BoltzTraP2 interpolated the bands from 204 k-points that symmetry leaves distinct, and misses further points near the edges by about 2 meV. The crystal's lattice planes lie up to 20.1 Å apart, so each k-point near a band edge was put on a line of 16 across the zone, at right angles to those planes. As a check, the sums were repeated with lines of half as many, and with a Fourier series that is smoother from one line to the next, each time with other random shifts. That changes the given tables of Seebeck coefficients and conductivities by 3% or less, with a coefficient's size taken as at least 86 μV/K and at most 500. Any that it changes by over 5%, or doesn't give, is null, as is an axis's coefficient wherever its conductivity is. So is any mass or power factor that rests on one, or itself changes by over 10%, or whose best doping isn't settled.", "The undoped values hang on the gap, and the coefficient above all on the assumption that electrons and holes have the same relaxation time. At 600 and 900 K the two sets disagree even in its sign, so the bands alone don't settle it. At 300 and 600 K they hold only for a perfect crystal, since a real one's defects can outnumber so few carriers.", "A Seebeck coefficient is also null where the Fermi level would lie over 0.5 eV beyond the gap, which wasn't calculated.", "The highest power factor is sought among the dopings of 10¹⁷ to 10²¹ per cm³ that give the coefficient the carriers' own sign, and leave the Fermi level within 0.5 eV of the gap. At 300 K its coefficient is under 100 μV/K in size, so the carriers' own conduction of heat would leave a poor thermoelectric."]}, "run_times": {"this_property": ["r²SCAN single point, 2 runs (14 atoms): 13 s (50 k-points) and 23 s (128 k-points) on 4 vCPUs (AMD EPYC).", "r²SCAN single point with band energies (14 atoms, 98 k-points, bands at 52 k-points): 10 s on 16 vCPUs (AMD EPYC).", "r²SCAN single point with band energies (14 atoms, 98 k-points, bands at 8 k-points): 19 s on 4 vCPUs (AMD EPYC).", "r²SCAN+SOC single point with band energies, 3 runs (14 atoms, 98 k-points): from 33 s (bands at 20 k-points) to 74 s (bands at 50 k-points) on 16 vCPUs (Intel Xeon), summing to 2.6 min.", "r²SCAN+SOC single point with band energies (14 atoms, 98 k-points, bands at 119 k-points): 99 s on 16 vCPUs (Intel Xeon).", "BoltzTraP2, band interpolation and Boltzmann transport, 3 runs (14 atoms, 15 bands): from 11 s (116 irreducible k-points) to 27 s (204 irreducible k-points) on 4 vCPUs (AMD EPYC), summing to 63 s.", "Together these used 78 vCPU-minutes."]}}